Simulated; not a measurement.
{"formula": "C4H10Cl4S2Te", "space_group": "P2_1", "property": "refractive index and optical absorption", "method": {"name": "r²SCAN+rVV10 by independent particles, moved to HSE06's gap, without excitons, local fields, phonons or spin–orbit coupling", "program": "dft", "known_error": "In our tests on three crystals of molecules or rare-gas atoms the refractive index was 6 to 9% too high, partly because their relaxed cells are denser than the measured ones."}, "notes": ["If p, d or f levels of Te form a band edge, spin–orbit coupling mixes them, which can shrink the spread between polarisations.", "The onsets rest on HSE06's gap, which is too narrow in such crystals, and leave out excitons, which lower a real edge and so take back much of that error, or reverse it. In our two tests, that gap lay 0.3 and 0.4 eV above the measured edge of absorption.", "The remaining notes are on the crystal's structure and ground state.", "In a crystal of molecules, the gap in r²SCAN+rVV10 was typically 35 to 45% narrower than by G₀W₀ in our tests.", "With spin–orbit coupling a gap in r²SCAN+rVV10 is usually too narrow, so it needn't be nearer the real one than the gap without."], "caution": "Some of these results are doubtful; see the notes after them.", "structure": {"cell": {"a": 7.295, "b": 11.536, "c": 7.946, "beta": 116.32}, "sites": [["C", "2a", 0.0492, 0, 0.2597], ["C", "2a", 0.3227, 0.7367, 0.1637], ["C", "2a", 0.3915, 0.2149, 0.455], ["C", "2a", 0.4491, 0.0898, 0.4472], ["H", "2a", 0.0097, 0.588, 0.755], ["H", "2a", 0.0609, 0.4397, 0.731], ["H", "2a", 0.0784, 0.9767, 0.1408], ["H", "2a", 0.2285, 0.7805, 0.2188], ["H", "2a", 0.2333, 0.2338, 0.3572], ["H", "2a", 0.2898, 0.6441, 0.1492], ["H", "2a", 0.2954, 0.7738, 0.0284], ["H", "2a", 0.3983, 0.569, 0.4444], ["H", "2a", 0.4492, 0.0732, 0.3116], ["H", "2a", 0.4894, 0.2715, 0.4194], ["Te", "2a", 0.1882, 0.0974, 0.7456], ["S", "2a", 0.2815, 0.9827, 0.4733], ["S", "2a", 0.4142, 0.2661, 0.6792], ["Cl", "2a", 0.0597, 0.4503, 0.2326], ["Cl", "2a", 0.0952, 0.7137, 0.5122], ["Cl", "2a", 0.1948, 0.2279, 0.9927], ["Cl", "2a", 0.5003, 0.994, 0.9758]], "relaxed_in": "r²SCAN+rVV10", "starting_structure": "a measured one from the Crystallography Open Database"}, "values": {"refractive_index_at_long_wavelengths": 2.05, "electronic_permittivity": 4.22, "refractive_index_at_589_nm": 2.2, "refractive_index_at_589_nm_by_polarisation": {"at 55° from a": 2.13, "along b": 2.17, "at 29° from c": 2.31}, "birefringence_at_long_wavelengths": 0.093, "birefringence_at_589_nm": 0.181, "abbe_number": 7.7, "onset_of_direct_absorption_at_1_per_μm_eV": 3.14, "onset_above_band_gap_eV": 0.01, "onset_of_direct_absorption_at_10_per_μm_eV": 3.19, "direct_absorption_at_589_nm_per_μm": 0, "efficiency_of_an_ideal_solar_cell_0.5_μm_thick_by_direct_absorption_percent": 3.1}, "ground_state": {"method": "r²SCAN+rVV10", "program": "dft", "energy_above_hull_meV_per_atom": 14, "magnetic_order": "none"}, "notes_on_the_results": {"notes": ["Every transition is moved up by 0.51 eV, which makes the least direct gap 3.14 eV, as in HSE06. That is also its band gap, to within 0.02 eV.", "The transition across r²SCAN+rVV10's least direct gap, at Γ, is allowed: its Kane energy 2|p|²/m is 1.42 eV, as a mean over polarisations.", "Some polarisation reaches 1 per μm at 3.14 eV, and at 3.26 eV all of them do, a spread of 0.12 eV. The first polarisation lies at 29° from c and the last at 53° from a, 88° apart.", "Up to 10 eV, the mean ε₂, smoothed by 0.1 eV, has peaks of 6.1 at 3.4 eV, 4.5 at 5.4 eV and 1.5 at 6.8 eV.", "Sunlight (AM1.5G) offers 1.2 mA/cm² above the band gap of 3.13 eV, of which a film 500 nm thick on a mirror, with no reflection at its front, absorbs 1.2. With only the radiative loss of a perfect absorber with that gap, a film's efficiency would be 3.1%.", "Spin–orbit coupling, which is left out, narrows the least direct gap by 0.26 eV, and may move the onsets by as much."]}, "run_times": {"this_property": ["HSE06 single point with band energies (42 atoms, 18 k-points, bands at 7 k-points): 48 s on 32 vCPUs (Intel Xeon).", "r²SCAN+rVV10 single point with independent-particle optics (42 atoms, 32 k-points, 209 bands, k·p interpolation between the k-points): 57 s on 16 vCPUs (Intel Xeon).", "r²SCAN+rVV10 single point with independent-particle optics (42 atoms, 32 k-points, 1 k-point for the optics, 66 empty bands): 46 s on 16 vCPUs (Intel Xeon).", "Together these used 53 vCPU-minutes."]}}